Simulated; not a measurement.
{"formula": "Mg2Co5AlB2", "space_group": "P4/mbm", "property": "electric field gradients and quadrupole couplings", "method": {"name": "r²SCAN", "program": "dft", "known_error": "In our tests on 74 crystals, 83 quadrupole couplings of various elements lay typically 10% from the measured ones, and within 25% four times in five, though small ones can be far off."}, "notes": ["The gradients are for atoms at rest. Vzz is the tensor's principal value of largest size. A coupling is the size of eQVzz/h, for the isotope's tabulated quadrupole moment Q (Stone, IAEA, INDC(NDS)-0833, 2021). A site's number counts its element's sites in the structure's order.", "At Mg, Co1, Co2 and B, a coarser mesh of k-points may change the gradient by up to a quarter, or by 0.04 × 10²¹ V/m² where it is small.", "The remaining notes are on the crystal's structure and ground state.", "r²SCAN puts the magnetic metals Cr, Fe and Co too low in energy beside many of their compounds, so one that has been made can seem unstable, most of all where that element is among its competing phases."], "values": {"sites": {"Mg": {"Vzz_1e21_V_per_m2": -0.44, "asymmetry": 0.13, "isotope": "25Mg", "quadrupole_coupling_size_MHz": 2.1, "highest_NQR_line_MHz": 0.627}, "Co1": {"Vzz_1e21_V_per_m2": 3.05, "asymmetry": 0.18, "isotope": "59Co", "quadrupole_coupling_size_MHz": 31.0, "highest_NQR_line_MHz": 6.62}, "Co2": {"Vzz_1e21_V_per_m2": -1.02, "asymmetry": 0.74, "isotope": "59Co", "quadrupole_coupling_size_MHz": 10.4, "highest_NQR_line_MHz": 2.1}, "Al": {"Vzz_1e21_V_per_m2": 0.53, "asymmetry": 0.0, "Vzz_axis": "along c", "isotope": "27Al", "quadrupole_coupling_size_MHz": 1.88, "highest_NQR_line_MHz": 0.563}, "B": {"Vzz_1e21_V_per_m2": 0.26, "asymmetry": 0.04, "isotope": "11B", "quadrupole_coupling_size_MHz": 0.258, "highest_NQR_line_MHz": 0.129}}}, "structure": {"cell": {"a": 8.74, "c": 2.759}, "sites": [["Mg", "4g", 0.1771, 0.6771, 0], ["Co", "2c", 0, 0.5, 0.5], ["Co", "8j", 0.0687, 0.2211, 0.5], ["Al", "2a", 0, 0, 0], ["B", "4g", 0.3776, 0.8776, 0]], "relaxed_in": "r²SCAN", "starting_structure": "a calculated one from the Alexandria database"}, "ground_state": {"method": "r²SCAN", "program": "dft", "energy_above_hull_meV_per_atom": 19, "magnetic_order": "none"}, "notes_on_the_results": {"notes": ["By Löwdin's projections, Al's p orbital along the axis of Vzz holds 0.80 electrons, and the two across it 0.96 each on average. These counts move charge from anions to cations, so they compare only between sites with like neighbours, and to about 0.03 electron. In our tests an imbalance of under 0.2 electron followed the gradient poorly."]}, "run_times": {"this_property": ["r²SCAN single point with electric field gradients (20 atoms, 864 k-points): 19 s on 16 vCPUs (AMD EPYC).", "r²SCAN single point with electric field gradients (20 atoms, 384 k-points): 32 s on 4 vCPUs (AMD EPYC).", "r²SCAN single point (20 atoms, 384 k-points): 44 s on 4 vCPUs (AMD EPYC).", "Together these used 10 vCPU-minutes."]}}